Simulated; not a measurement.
{"formula": "MgTi2CoIr2Al2", "space_group": "P-4m2", "property": "magnetic ground state among collinear orders", "method": {"name": "r²SCAN", "program": "dft", "known_error": "On metals of V to Ni other than oxides and halides in our tests, it told rightly whether a magnet has a net moment or is an antiferromagnet in 82 of 96, made strong magnets' net moments 14% too large on average, and gave moments to 13 of 22 that have no magnetic order. Its competing phases and elements may have used any of our builds. Put on one zero, their energies agreed within 0.13 meV per atom in nine of ten, but about one magnetic run in fifty ended in another state."}, "notes": ["The moments are spins alone, and a site's is that within a sphere whose radius is about 0.4 of its atom's shortest bond.", "A label such as Ir1 counts that element's sites, in the structure's order.", "The values with spin–orbit coupling rest on a further run, with no atom moved and the spins started along c. All the others leave it out.", "r²SCAN puts the magnetic metals Cr, Fe and Co too low in energy beside many of their compounds, so one that has been made can seem unstable, most of all where that element is among its competing phases.", "Plain r²SCAN's moments in the antiferromagnetic metals that we tested were about right where the measured ones are large, but 1 to 2 μB too high where those are about 2 μB or less. Plain r²SCAN also gives moments, small or large, to many metals that have no magnetic order."], "caution": "Some of these results are doubtful; see the notes after them.", "structure": {"cell": {"a": 4.31, "c": 6.158}, "sites": [["Mg", "1a", 0, 0, 0], ["Ti", "2g", 0, 0.5, 0.2609], ["Co", "1c", 0.5, 0.5, 0.5], ["Ir", "1b", 0.5, 0.5, 0], ["Ir", "1d", 0, 0, 0.5], ["Al", "2g", 0, 0.5, 0.7382]], "relaxed_in": "r²SCAN", "starting_structure": "a calculated one from the Open Quantum Materials Database"}, "values": {"magnetic_order": "antiferromagnetic", "kind_of_order_is_decided_in_this_method": true, "net_moment_μB_per_formula_unit": 0.0, "site_moments_μB": {"Co": [1.55, -1.55], "Ir1": [0.09, -0.09]}, "with_spin_orbit": {"sizes_of_spin_moments_μB": {"Co": 1.56}}, "without_it_on_the_same_k_points": {"sizes_of_spin_moments_μB": {"Co": 1.56}}, "list_of_orders": [{"order": "the ground state's order (spins opposed in all of the Co–Co pairs at 4.31 Å and none at 6.16 Å)", "energy_meV_per_magnetic_atom": -14.7}, {"order": "parallel spins", "energy_meV_per_magnetic_atom": 0}, {"order": "spins opposed in all of the Co–Co pairs at 4.31 Å and all at 6.16 Å", "energy_meV_per_magnetic_atom": 55}, {"order": "spins opposed in none of the Co–Co pairs at 4.31 Å and all at 6.16 Å", "energy_meV_per_magnetic_atom": 64}]}, "ground_state": {"method": "r²SCAN", "program": "dft", "energy_above_hull_meV_per_atom": 38}, "notes_on_the_results": {"notes": ["By their coarse meshes of k-points, the list's energies can be several meV off.", "Spins are opposed in all of the Co–Co pairs at 4.31 Å and in none at 6.10 Å. The spins form alternating (110) layers, 3.0 Å apart.", "This is the lowest state found from seven collinear starts. The list's distances and energies, per Co, are from rougher runs with fewer k-points, on the structure relaxed from parallel spins. With the full k-points, and relaxed only where that promised a gain, this state lies 16.5 meV per Co below parallel spins. Relaxing this order promised next to no gain, so its structure is the one to which the parallel start relaxed. The list leaves out further states, from +80 up."]}}